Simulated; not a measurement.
{"formula": "CaIrO3", "space_group": "Cmcm", "property": "the elastic constants, and the bulk, shear and Young's moduli", "method": {"name": "small strains, starting from the crystal as relaxed in BLYP", "program": "our DFT code", "run_in": "BLYP", "as_run": ["Our DFT code strained the relaxed crystal, in BLYP."], "in_general": "The cell is strained slightly along each independent direction, its atoms are relaxed, and the elastic constants are read from the stresses, in the ground state's own method and magnetic order. The moduli are Hill's means for a dense polycrystal at 0 K. They say how a perfect crystal gives at first, and nothing of when it yields or breaks. Our DFT code, VASP or ABINIT gives the forces and stresses, and our own scripts fit the constants to them. Outside our DFT code they also relax the atoms, and they correct VASP's stress for its cutoff.", "caveats": ["The ground state's runs didn't search the filling of the open d or f shell, so a state of lower energy, perhaps with a gap, may have been missed."]}, "notes": ["Our DFT code strained the relaxed crystal, in BLYP."], "structure": {"cell": {"a": 3.238, "b": 10.022, "c": 7.414}, "sites": [["Ca", "4c", 0, 0.2505, 0.25], ["Ir", "4a", 0, 0, 0], ["O", "4c", 0, 0.9211, 0.25], ["O", "8f", 0, 0.375, 0.5501]], "relaxed_in": "BLYP", "starting_structure": "a measured one from the Crystallography Open Database"}, "values": {"bulk_modulus_in_GPa": 147, "shear_modulus_in_GPa": 66, "Young's_modulus_in_GPa": 173}, "notes_on_the_results": {"notes": ["Elastic constants in GPa (atoms relaxed under strains of about 2%, x along a and y in the plane of a and b): C₁₁ = 345, C₁₂ = 79.2, C₁₃ = 57.3, C₂₂ = 213, C₂₃ = 101, C₃₃ = 307, C₄₄ = 51.2, C₅₅ = 43.6, C₆₆ = 54.5.", "A polycrystal, by Hill's mean: bulk modulus 147 GPa, shear modulus 66.3 GPa, Young's modulus 173 GPa, Poisson's ratio 0.30."]}, "run_times": {"this_calculation": ["Our DFT code, BLYP relaxation in a fixed cell for the elastic constants, 7 runs (20 atoms, 1,296 k-points, spin-polarised): from 3.7 min (3 steps) to 12 min (7 steps) on 16 vCPUs, summing to 53 min."]}}